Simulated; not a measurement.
{"formula": "La2Zn2Al", "space_group": "Cmmm", "property": "relaxed structure and formation energy", "method": {"name": "r²SCAN", "program": "dft", "known_error": "On alloys and other crystals with few anions or none in our tests, it missed measured formation enthalpies by 0.05 eV per atom and volumes by 1.5% on average. Its competing phases and elements may have used any of our builds. Put on one zero, their energies agreed within 0.13 meV per atom in nine of ten, but about one magnetic run in fifty ended in another state."}, "notes": ["A learned potential took the relaxation's first steps, and DFT finished it. No distortion of lower symmetry was looked for, except any that an order of spins or orbitals brings, so the crystal may be unstable against one.", "The hull is built from a list of measured and predicted phases of these elements, in the same method. Most of those were relaxed by a learned potential and then loosely by DFT, which in a few left the potential's cell as it was.", "The states at the Fermi level are averaged over about 0.1 eV.", "The formation energy is relative to double hcp La, hcp Zn and fcc Al."], "values": {"formation_energy_eV_per_atom": -0.379, "energy_above_hull_meV_per_atom": 47, "cohesive_energy_eV_per_atom": 3.26, "band_gap_eV": 0.0, "states_at_fermi_level_per_eV_per_atom": 0.94, "unenhanced_sommerfeld_coefficient_mJ_per_K2_per_mol_of_atoms": 2.21, "density_g_per_cm3": 5.92, "volume_Å3_per_atom": 24.45, "magnetic_order": "none", "dimensions_of_bonding": 3, "is_polar": false, "nearest_neighbours_Å": {"Zn–Zn": 2.67, "Zn–Al": 2.77, "La–Zn": 3.2}, "neighbours": {"La": "6 Zn (2 at 3.20 and 4 at 3.21 Å), 3 La (1 at 3.22 and 2 at 3.87 Å) and 4 Al at 3.40 Å", "Zn": "2 Zn at 2.67 Å, 1 Al at 2.77 Å and 6 La (2 at 3.20 and 4 at 3.21 Å)", "Al": "2 Zn at 2.77 Å (180° apart) and 8 La at 3.40 Å"}, "shortest_distances_of_other_pairs_Å": {"Al–Al": 3.87}, "lowest_mixture_of_other_formulas": [{"formula": "LaZn2", "space_group": "Imma", "share_of_atoms": 0.6, "formation_energy_eV_per_atom": -0.4, "structure_is_from": "the Materials Project"}, {"formula": "LaAl", "space_group": "Cmcm", "share_of_atoms": 0.4, "formation_energy_eV_per_atom": -0.466, "structure_is_from": "the Materials Project"}], "energy_above_that_mixture_meV_per_atom": 47}, "structure": {"cell": {"a": 4.559, "b": 13.854, "c": 3.87}, "sites": [["La", "4i", 0, 0.1163, 0], ["Zn", "4j", 0, 0.3, 0.5], ["Al", "2c", 0.5, 0, 0.5]], "relaxed_in": "r²SCAN", "before_relaxation": {"source": "a guess, made by putting other elements into a known structure and scaling its cell", "space_group": "Cmmm", "cell": {"a": 4.497, "b": 14.168, "c": 3.768}, "sites": [["La", "4i", 0, 0.1225, 0], ["Zn", "4j", 0, 0.2968, 0.5], ["Al", "2c", 0.5, 0, 0.5]]}}, "notes_on_the_results": {"notes": ["Another structure of this formula, one from Alexandria in space group C2/m, lies 19 meV per atom below the crystal. That structure has a formation energy of −0.398 eV per atom and 24.8 Å³ per atom, and is listed with 10 atoms in its primitive cell. On its own mesh of k-points, that structure's gap is zero in r²SCAN.", "No lower state came from starting with parallel or opposed spins. The first, coarse run had moments, which died in the relaxation."]}, "run_times": {"relaxation_and_ground_state": ["The learned potential PET-MAD, first guess at the structure, which DFT may not use (5 atoms): 13 s on 4 vCPUs (AMD EPYC).", "r²SCAN single point, 14 runs: from 6 s (5 atoms, 280 k-points, light settings) to 44 s (5 atoms, 280 k-points, spin-polarised, light settings) on 4 vCPUs (Intel Xeon), summing to 4.0 min.", "r²SCAN single point, 4 runs (10 atoms, 144 k-points, spin-polarised, light settings): 9 to 15 s each on 16 vCPUs (Intel Xeon), summing to 45 s.", "r²SCAN relaxation, 3 runs (5 atoms): from 11 s (756 k-points, 5 steps) to 28 s (336 k-points, spin-polarised, 6 steps) on 16 vCPUs (Intel Xeon), summing to 59 s.", "r²SCAN single point with band energies (5 atoms, 336 k-points, bands at 302 k-points): 18 s on 4 vCPUs (Intel Xeon).", "Together these used 46 vCPU-minutes."]}}